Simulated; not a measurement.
{"formula": "RbOsCl2F6", "space_group": "Pmmn", "property": "electric field gradients and quadrupole couplings", "method": {"name": "r²SCAN+rVV10", "program": "dft", "known_error": "These runs use the DFT code's usual PAW data, as the ground state did."}, "notes": ["The gradients are for atoms at rest. Vzz is the tensor's principal value of largest size. A coupling is the size of eQVzz/h, for the isotope's tabulated quadrupole moment Q (Stone, IAEA, INDC(NDS)-0833, 2021). A site's number counts its element's sites in the structure's order.", "Spin–orbit coupling is left out, which can move the gradients at and beside Os. In our tests it moved some heavy elements' by next to nothing, and Bi's in Bi₂Se₃ by over half.", "We haven't compared a gradient at Os with measurement, so the known error doesn't cover it.", "The gradients are those of the magnetic state, whose order, uneven filling of the orbitals or slight distortion can give a site a gradient or an asymmetry that the structure's symmetry forbids. Where it makes a site's atoms differ, the largest is given. An NQR line leaves out the hyperfine field of that order, which would split it.", "The gradient at Os depends on how its open d shell is filled, which spin–orbit coupling, left out here, can change. In our tests on four salts of Fe with nearly degenerate d orbitals, the splittings were mostly 1.6 to 3 times too large.", "The remaining notes are on the crystal's structure and ground state.", "Without a U, the gap in r²SCAN+rVV10 of a compound with moments on an open d shell can be several times too narrow.", "With spin–orbit coupling a gap in r²SCAN+rVV10 is usually too narrow, so it needn't be nearer the real one than the gap without.", "The magnetic orders were compared without spin–orbit coupling, which is strong on Os, and can change which is lowest.", "r²SCAN+rVV10 can choose the wrong magnetic order, or give one to a crystal that really has none."], "caution": "Some of these results are doubtful; see the notes after them.", "values": {"sites": {"Rb": {"Vzz_1e21_V_per_m2": -4.46, "asymmetry": 0.07, "isotope": "87Rb", "quadrupole_coupling_size_MHz": 14.4, "highest_NQR_line_MHz": 7.2}, "Os": {"Vzz_1e21_V_per_m2": -1.52, "asymmetry": 0.94, "Vzz_axis": "along b (towards a neighbouring F)", "isotope": "189Os", "quadrupole_coupling_size_MHz": 31.7, "highest_NQR_line_MHz": 18.0}, "Cl": {"Vzz_1e21_V_per_m2": 56.4, "asymmetry": 0.02, "isotope": "35Cl", "quadrupole_coupling_size_MHz": 111, "highest_NQR_line_MHz": 55.7}, "F1": {"Vzz_1e21_V_per_m2": 13.6, "asymmetry": 0.05}, "F2": {"Vzz_1e21_V_per_m2": 14.3, "asymmetry": 0.04}, "F3": {"Vzz_1e21_V_per_m2": 12.9, "asymmetry": 0.04}}}, "structure": {"origin_choice": 2, "cell": {"a": 6.268, "b": 7.409, "c": 8.414}, "sites": [["Rb", "2a", 0.25, 0.25, 0.0869], ["Os", "2b", 0.25, 0.75, 0.3239], ["Cl", "4e", 0.25, 0.615, 0.7924], ["F", "4e", 0.25, 0.4956, 0.3199], ["F", "4f", 0.5348, 0.25, 0.5238], ["F", "4f", 0.5362, 0.25, 0.8398]], "relaxed_in": "r²SCAN+rVV10", "starting_structure": "a calculated one from the Alexandria database"}, "ground_state": {"method": "r²SCAN+rVV10", "program": "dft", "energy_above_hull_meV_per_atom": 84, "magnetic_order": "antiferromagnetic"}, "notes_on_the_results": {"notes": ["By Löwdin's projections in the DFT code, Os's d orbitals hold 5.35 electrons, and dxy + dx²−y² − (dxz + dyz)/2 − dz² is 0.00, with z along the axis of Vzz. These counts move charge from anions to cations, so they compare only between sites with like neighbours, and to about 0.03 electron. A positive imbalance makes Vzz more positive, but uneven p orbitals, which aren't counted, often outweigh it.", "Where the asymmetry is near 1, Vzz's sign and axis say little.", "The remaining notes are on the crystal's structure and ground state.", "The crystal's relaxation moved far from the starting structure."]}, "run_times": {"this_property": ["r²SCAN+rVV10 single point with electric field gradients (20 atoms, 120 k-points, spin-polarised): 5.1 min on 4 vCPUs (Intel Xeon).", "r²SCAN+rVV10 single point (20 atoms, 120 k-points, spin-polarised): 73 s on 16 vCPUs (Intel Xeon).", "Together these used 40 vCPU-minutes."]}}